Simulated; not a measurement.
{"formula": "KTlPu2Br8", "space_group": "P2/m", "property": "relaxed structure and formation energy", "method": {"name": "r²SCAN+rVV10", "program": "dft", "known_error": "On compounds of Pa to Cm in our tests, with or without rVV10, it missed over 50 measured formation enthalpies by 0.07 to 0.08 eV per atom and 147 volumes by 2.2% on average."}, "notes": ["A learned potential took the relaxation's first steps, and DFT finished it. No distortion of lower symmetry was looked for, except any that an order of spins or orbitals brings, so the crystal may be unstable against one.", "The values with spin–orbit coupling rest on a further run, with no atom moved and the spins started along c. All the others leave it out. With Pa to Cm we haven't tested the coupling's effect on the formation energy against measurement, and it can differ much between functionals and between programs.", "The hull is built from a list of measured and predicted phases of these elements, in the same method. Most of those were relaxed by a learned potential and then loosely by DFT, which in a few left the potential's cell as it was.", "In our tests the cohesive energies of Th to Cm missed by up to 1 eV per atom.", "Without spin–orbit coupling, which lowers free atoms of Tl, Pb, Bi and Po, the cohesive energy is too high.", "The density takes Pu's mass number as 244.", "A label such as Br1 counts that element's sites, in the structure's order.", "The formation energy is relative to bcc K, hcp Tl, distorted δ-Pu (not its usual form, antiferromagnetic in r²SCAN+rVV10, unlike the real metal) and solid Br₂.", "Our list of phases has no other structure of this formula, so none was compared.", "A partly filled 5f shell has several states in r²SCAN, and a calculation can end in one that is up to 0.1 eV per atom above the lowest, with another gap and another ranking of the magnetic orders.", "The moments on plutonium are the spins alone, without the orbital moment, which opposes the spin and is usually as large or larger. The real moments on plutonium, and their order, may be quite different, or they may vanish. With five 5f electrons plutonium's real moment is about 1 μB at most, and with six it is zero, so a larger spin here doesn't mean a larger real moment.", "Plutonium has no stable isotope, so this crystal is radioactive.", "With spin–orbit coupling a gap in r²SCAN+rVV10 is usually too narrow, so it needn't be nearer the real one than the gap without.", "r²SCAN+rVV10 can choose the wrong magnetic order, or give one to a crystal that really has none."], "structure": {"cell": {"a": 6.631, "b": 8.9, "c": 7.6, "beta": 90.6}, "sites": [["K", "1a", 0, 0, 0], ["Tl", "1b", 0, 0.5, 0], ["Pu", "2l", 0.5, 0.2496, 0.5], ["Br", "2m", 0.2558, 0, 0.6292], ["Br", "2n", 0.2555, 0.5, 0.6256], ["Br", "4o", 0.2802, 0.2478, 0.1824]], "relaxed_in": "r²SCAN+rVV10", "before_relaxation": {"source": "a calculated one from the Alexandria database", "space_group": "P2/m", "cell": {"a": 7.073, "b": 8.906, "c": 7.637, "beta": 92.32}, "sites": [["K", "1a", 0, 0, 0], ["Tl", "1b", 0, 0.5, 0], ["Pu", "2l", 0.5, 0.25, 0.5], ["Br", "2m", 0.2744, 0, 0.6283], ["Br", "2n", 0.2739, 0.5, 0.6269], ["Br", "4o", 0.2785, 0.2492, 0.1845]]}}, "values": {"formation_energy_eV_per_atom": -1.724, "energy_above_hull_meV_per_atom": 88, "cohesive_energy_eV_per_atom": 3.6, "band_gap_eV": 1.07, "gap_is_direct": false, "least_direct_gap_eV": 1.08, "density_g_per_cm3": 5.08, "volume_Å3_per_atom": 37.37, "magnetic_order": "antiferromagnetic", "kind_of_order_is_decided_in_this_method": true, "net_moment_μB_per_formula_unit": 0.0, "formation_energy_with_spin_orbit_eV_per_atom": -1.689, "band_gap_with_spin_orbit_eV": 0.87, "dimensions_of_bonding": 3, "is_polar": false, "nearest_neighbours_Å": {"Pu–Br": 2.81, "K–Br": 3.19, "Tl–Br": 3.22}, "neighbours": {"K": "6 Br (4 at 3.19 and 2 at 3.30 Å) [KBr₆ octahedron, angles 86 to 94°]", "Tl": "6 Br (4 at 3.22 and 2 at 3.33 Å) [TlBr₆ octahedron, angles 86 to 94°]", "Pu": "6 Br (2 at 2.81 and 4 at 2.92 Å) [PuBr₆ octahedron, angles 81 to 99°]", "Br1": "2 Pu at 2.92 Å (99° apart) and 1 K at 3.30 Å", "Br2": "2 Pu at 2.92 Å (99° apart) and 1 Tl at 3.33 Å", "Br3": "1 Pu at 2.81 Å, 1 K at 3.19 Å and 1 Tl at 3.22 Å"}, "lowest_mixture_of_other_formulas": [{"formula": "PuBr3", "space_group": "C2/m", "share_of_atoms": 0.333, "formation_energy_eV_per_atom": -1.936, "structure_is_from": "the Materials Project"}, {"formula": "K2PuBr5", "space_group": "Pnma", "share_of_atoms": 0.333, "formation_energy_eV_per_atom": -2.012, "structure_is_by_analogy": true}, {"formula": "Tl2PuBr5", "space_group": "Pnma", "share_of_atoms": 0.333, "formation_energy_eV_per_atom": -1.49, "structure_is_from": "Alexandria"}], "energy_above_that_mixture_meV_per_atom": 88}, "notes_on_the_results": {"notes": ["Through its 6 Br, Tl shares corners with 8 Pu. Through its 6 Br, Pu shares edges with 2 Pu, and corners with 4 Tl. That count leaves out K.", "The band gap is indirect, from the zone-boundary point k = (0, 0.5, 0) to the zone-boundary point k = (0.5, 0, −0.5). The least direct gap lies at the zone-boundary point k = (0.5, 0, −0.5). r²SCAN puts the filled 5f levels of plutonium too high and the empty ones too low, so the real gap may be much wider than r²SCAN's, as it was by 1.5 to 2 eV in our tests of three dioxides. Here k is in the reciprocal axes of the conventional cell.", "Spin–orbit coupling changes the gap by at most a third, and on average narrows the direct gaps by under a third of the least one, so the bands are taken not to be inverted by it."]}, "run_times": {"relaxation_and_ground_state": ["The learned potential PET-OMat, first guess at the structure, which DFT may not use (12 atoms): 11 s on 4 vCPUs (AMD EPYC).", "r²SCAN+rVV10 single point (12 atoms, 24 k-points, spin-polarised): 2.5 min on 4 vCPUs (Intel Xeon).", "r²SCAN+rVV10 single point, 21 runs (spin-polarised): from 16 s (12 atoms, 48 k-points, light settings) to 2.0 min (24 atoms, 24 k-points, light settings) on 16 vCPUs, summing to 22 min.", "r²SCAN+rVV10 relaxation, 4 runs (12 atoms, spin-polarised): from 2.0 min (90 k-points, 2 steps) to 10 min (48 k-points, 19 steps) on 16 vCPUs (Intel Xeon), summing to 17 min.", "r²SCAN+rVV10 single point with band energies, 3 runs (12 atoms, spin-polarised): from 58 s (16 k-points, bands at 12 k-points) to 3.5 min (90 k-points, bands at 33 k-points) on 16 vCPUs (Intel Xeon), summing to 7.2 min.", "r²SCAN+rVV10+SOC single point with band energies, 2 runs (12 atoms, 16 k-points): 7.8 min (bands at 12 k-points) and 21 min (with a search for the band edges over many further k-points) on 16 vCPUs (Intel Xeon).", "Together these used 20 vCPU-hours."]}}